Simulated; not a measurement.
{"material": "amorphous Ta₈₀Si₁₅Nb₅ oxide", "family": "optical oxide films and glasses", "design": {"base": "Ta", "second": "Si", "second_percent": 15, "third": "Nb", "third_percent": 5, "fourth": null, "fourth_percent": 0}, "nominal_atomic_percent": {"Nb": 1.46, "O": 70.8, "Si": 4.38, "Ta": 23.36}, "method": "One cell of this glass, which learned potentials quenched from the melt and DFT then relaxed. One cell's values scatter about the glass's. Springs kept the hot anions from pairing. So fast a quench leaves more disorder than a real glass has, and the composition may really crystallise or unmix. VASP then calculated the cells in r²SCAN+rVV10 at one k-point, without spin. A cell counts as relaxed if no force is over 0.15 eV/Å. A learned potential proposes how the ions follow a strain or a field, and directions in which it slides are pinned. That can leave one cell's modulus a fifth too high. The moduli are Voigt's averages, an upper bound. Neighbours are counted within 1.32 times the cation's usual distance to its three nearest anions, and their means are over the cations. The mean bond length averages each kind of bond's median. The formation energy is from the elements' crystals and molecules, whose runs had their own cutoff and k-meshes, with no correction. The electrons' responses are plain r²SCAN's. The spectrum is of independent electrons on a finer mesh, with the empty bands raised by HSE06's shift. Tauc's line is fitted where α is 30,000 to 200,000 per cm, and no gap is given where it ends well below the cells' lowest transitions. The index is at 633 nm, from ε∞ in a finite field, with that spectrum's dispersion.", "check_against_measurements": {"summary": "Against measurements on dense films and bulk glasses of oxides and oxynitrides, this method's mean error, and its root-mean-square error in a change, were: density 1% low and 5% (45 cases); Young's modulus 18% low and 21% (29 cases); index 1% high and 3% (34 cases); dielectric constant κ 3% low and 37% (76 cases); Tauc gap 13% low and 23% (31 cases, and 1 with no value). Over amorphous materials of all sorts, they were 1% high and 2% for 50 bond lengths, and 1% high and 13% for 53 coordination numbers. No formation energy or thermal conductivity was compared.", "properties": {"density": {"bar": "met", "least_change_taken_as_resolved": "12%"}, "Young's modulus": {"bar": "missed, with an error in a change of 21% (23% among films), against a bar of 11% and 64% for predicting no change", "least_change_taken_as_resolved": "26%"}, "refractive index": {"bar": "missed, with an error in a change of 4.1% among films, against a bar of 3.5% and 19% for predicting no change", "least_change_taken_as_resolved": "7%"}, "dielectric constant κ": {"bar": "missed, with an error in a change of 37% (45% among films), against a bar of 15% and 90% for predicting no change", "least_change_taken_as_resolved": "57%"}, "Tauc gap": {"bar": "missed, with an error in a change of 23%, against a bar of 9% and 39% for predicting no change", "least_change_taken_as_resolved": "26%"}, "mean bond length": {"bar": "missed, with an error in a change of 2.7% among films, against a bar of 2% and 22% for predicting no change", "least_change_taken_as_resolved": "4%"}, "mean coordination number": {"bar": "missed, with an error in a change of 13% (15% among films), against a bar of 10% and 69% for predicting no change", "least_change_taken_as_resolved": "17%"}}}, "atoms_in_the_cell": {"Nb": 1, "O": 68, "Si": 4, "Ta": 23}, "density_g_per_cm3": 6.502, "youngs_modulus_gpa": 78.317, "mean_coordination": 5.286, "mean_bond_length_angstrom": 1.915, "formation_energy_ev_per_atom": -2.992, "bulk_modulus_gpa": 52.418, "shear_modulus_gpa": 31.302, "failures": [], "structure_from_the_learned_potential": {"cubic_cell_side_angstrom": 11.19, "positions_angstrom": {"Nb": [[7.29, 6.281, 8.423]], "O": [[4.786, 11.19, 1.842], [2.543, 4.409, 4.042], [3.687, 6.694, 4.233], [9.882, 3.797, 11.086], [5.729, 8.212, 4.2], [6.172, 5.087, 9.393], [8.573, 4.716, 5.159], [10.553, 2.037, 1.64], [4.684, 7.642, 10.447], [6.219, 4.653, 3.946], [1.702, 11.039, 3.911], [0.125, 8.695, 5.056], [4.7, 10.992, 4.587], [1.911, 6.043, 6.134], [7.732, 9.257, 6.314], [7.318, 10.186, 3.478], [9.458, 2.04, 4.732], [9.971, 10.174, 6.53], [5.943, 3.061, 6.335], [6.988, 1.506, 1.685], [3.019, 7.744, 7.888], [8.749, 5.987, 9.809], [0.068, 8.06, 7.536], [1.197, 6.665, 3.57], [4.333, 0.949, 7.364], [7.012, 6.465, 0.56], [2.069, 10.971, 0.98], [9.565, 6.191, 1.733], [4.936, 9.337, 6.677], [5.825, 2.107, 3.884], [5.508, 2.302, 10.111], [3.275, 9.261, 2.931], [0.442, 1.797, 10.412], [6.728, 0.349, 5.976], [1.909, 10.239, 8.982], [8.435, 3.55, 2.692], [3.381, 6.805, 1.501], [10.653, 3.428, 6.55], [8.802, 10.09, 8.891], [11.139, 5.414, 8.064], [6.805, 7.906, 9.142], [10.42, 6.396, 5.448], [6.267, 6.141, 6.726], [5.069, 3.766, 1.493], [11.027, 10.318, 10.727], [8.97, 8.032, 4.286], [6.773, 10.325, 11.135], [10.709, 4.763, 3.371], [10.585, 8.426, 2.395], [1.724, 6.713, 9.785], [10.304, 10.864, 3.953], [2.204, 10.079, 6.356], [3.289, 2.233, 5.235], [7.297, 3.955, 0.472], [3.192, 1.107, 10.012], [8.537, 8.554, 11.16], [4.519, 10.103, 9.232], [3.813, 4.828, 10.562], [5.747, 8.606, 1.612], [2.97, 1.948, 2.746], [0.781, 2.521, 3.985], [9.085, 1.41, 7.225], [8.857, 6.951, 7.3], [8.796, 10.586, 1.527], [6.767, 0.443, 8.557], [8.11, 4.504, 7.565], [0.323, 1.003, 6.227], [9.141, 1.141, 10.724]], "Si": [[2.304, 5.929, 4.546], [10.254, 2.217, 0.035], [10.21, 1.934, 6.171], [2.358, 2.81, 4.014]], "Ta": [[9.699, 8.303, 6.172], [10.215, 2.981, 3.255], [0.644, 10.51, 5.369], [8.116, 11.003, 7.362], [4.946, 0.718, 9.083], [6.799, 4.629, 5.738], [4.371, 7.851, 2.87], [3.015, 0.047, 2.557], [5.549, 3.967, 10.815], [1.56, 0.245, 10.388], [6.078, 9.718, 5.249], [9.203, 10.364, 10.714], [10.516, 6.721, 3.428], [6.561, 3.252, 2.566], [8.71, 5.291, 0.323], [1.257, 6.733, 7.836], [5.029, 1.518, 5.518], [6.666, 8.175, 11.099], [6.635, 10.907, 1.743], [3.336, 9.517, 7.766], [3.29, 6.577, 10.842], [9.331, 9.642, 3.086], [9.74, 5.06, 6.752]]}}, "structure_relaxed_by_dft": {"cubic_cell_side_angstrom": 11.168, "positions_angstrom": {"Nb": [[7.259, 6.259, 8.425]], "O": [[4.797, 0.02, 1.791], [2.547, 4.401, 4.061], [3.702, 6.685, 4.257], [9.82, 3.776, 11.057], [5.757, 8.176, 4.167], [6.142, 5.095, 9.411], [8.557, 4.704, 5.148], [10.507, 2.019, 1.639], [4.662, 7.617, 10.444], [6.195, 4.685, 3.923], [1.744, 11.014, 3.934], [0.093, 8.664, 4.989], [4.693, 10.987, 4.527], [1.891, 6.043, 6.137], [7.71, 9.233, 6.276], [7.316, 10.192, 3.474], [9.429, 2.038, 4.727], [9.939, 10.163, 6.466], [5.925, 3.074, 6.331], [6.992, 1.524, 1.698], [3.041, 7.674, 7.936], [8.73, 5.985, 9.78], [0.051, 8.063, 7.498], [1.222, 6.664, 3.572], [4.356, 0.932, 7.366], [6.995, 6.482, 0.59], [2.082, 10.941, 1.008], [9.568, 6.184, 1.71], [4.901, 9.315, 6.629], [5.827, 2.136, 3.891], [5.535, 2.277, 10.106], [3.315, 9.233, 2.928], [0.444, 1.791, 10.405], [6.706, 0.348, 5.958], [1.935, 10.177, 9.011], [8.429, 3.584, 2.672], [3.354, 6.776, 1.504], [10.647, 3.433, 6.535], [8.816, 10.039, 8.836], [11.096, 5.418, 8.084], [6.778, 7.904, 9.101], [10.393, 6.386, 5.433], [6.25, 6.153, 6.716], [5.011, 3.763, 1.504], [11.019, 10.288, 10.712], [8.943, 8.004, 4.243], [6.767, 10.317, 11.075], [10.702, 4.771, 3.377], [10.583, 8.42, 2.364], [1.646, 6.735, 9.809], [10.331, 10.884, 3.89], [2.169, 10.001, 6.376], [3.276, 2.215, 5.254], [7.231, 3.978, 0.514], [3.208, 1.087, 10.007], [8.516, 8.533, 11.121], [4.548, 10.042, 9.217], [3.754, 4.809, 10.516], [5.734, 8.634, 1.598], [2.979, 1.955, 2.753], [0.779, 2.514, 3.991], [9.084, 1.41, 7.225], [8.829, 6.934, 7.275], [8.778, 10.554, 1.502], [6.779, 0.426, 8.539], [8.076, 4.495, 7.554], [0.335, 0.997, 6.207], [9.11, 1.121, 10.684]], "Si": [[2.311, 5.923, 4.559], [10.218, 2.2, 0.03], [10.2, 1.934, 6.159], [2.359, 2.8, 4.026]], "Ta": [[9.657, 8.282, 6.144], [10.203, 2.984, 3.252], [0.641, 10.478, 5.353], [8.107, 10.982, 7.328], [4.959, 0.691, 9.094], [6.778, 4.639, 5.725], [4.38, 7.797, 2.851], [3.061, 0.049, 2.582], [5.482, 3.948, 10.808], [1.566, 0.236, 10.403], [6.058, 9.692, 5.208], [9.189, 10.328, 10.665], [10.519, 6.726, 3.421], [6.548, 3.281, 2.553], [8.675, 5.291, 0.329], [1.238, 6.735, 7.845], [5.033, 1.525, 5.519], [6.627, 8.181, 11.059], [6.65, 10.893, 1.73], [3.331, 9.462, 7.779], [3.239, 6.565, 10.818], [9.337, 9.633, 3.068], [9.722, 5.056, 6.75]]}}, "run_times": ["melt and quench on the learned potential PET-MAD-S 1.6 (with VASP's single points, to correct its pressure), 6 runs (96 to 103 atoms): 5,715 to 7,752 s each on 4 vCPUs (AMD EPYC).", "r²SCAN+rVV10 relaxation in VASP, 6 runs (96 to 103 atoms): 408 to 1,117 s each on 16 vCPUs (AMD EPYC, Intel Xeon).", "r²SCAN response to a field in VASP, 4 runs (99 to 103 atoms): 1,815 to 4,096 s each on 16 vCPUs (AMD EPYC, Intel Xeon).", "r²SCAN+rVV10 force constants in VASP, 4 runs (99 to 103 atoms): 750 to 915 s each on 16 vCPUs (AMD EPYC).", "r²SCAN+rVV10 elastic constants in VASP, 6 runs (96 to 103 atoms): 794 to 1,453 s each on 16 vCPUs (AMD EPYC, Intel Xeon).", "HSE06 levels in VASP, 4 runs (99 to 103 atoms): 266 to 405 s each on 16 vCPUs (AMD EPYC).", "r²SCAN optical spectrum in VASP, 4 runs (99 to 103 atoms): 951 to 1,160 s each on 16 vCPUs (AMD EPYC).", "r²SCAN response to a field in VASP (again, by damped steps, as the Born charges had missed their sum rule), 2 runs (99 to 103 atoms): 1,837 to 3,315 s each on 16 vCPUs (Intel Xeon)."]}